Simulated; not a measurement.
{"material": "Hf0.25Zr0.75O2 with Ga on 6.25% of the cation sites and compensating vacancies on 1.56% of the O sites, stress-free", "series": ["Fluorite oxides with 2 Ga on cation sites and 1 anion vacancy, in a cell of 32 formula units, stress-free: the host changes", "Hf0.25Zr0.75O2 with 2 X on cation sites and 1 anion vacancy, in a cell of 32 formula units, stress-free: the element X changes", "Hf0.25Zr0.75O2 with 2n Ga on cation sites and n anion vacancies, in a cell of 32 formula units, stress-free: the number n changes"], "method": "Plane-wave PAW DFT in our DFT code, with static nuclei, in a neutral periodic cell of 32 formula units, Zr23Hf7Ga2O63. Structures were searched with the learned potential PET-MAD, which also proposed the steps, and relaxed on r²SCAN+rVV10's forces at the k-point (¼, ¼, ¼). Values in r²SCAN, PBEsol and LDA are each relaxed again in that functional, on its own lattice, and HSE06's are single points on the r²SCAN+rVV10 structures. Energies, gaps and charges are taken on four k-points that include Γ, after a search for lower electronic states, which also tries spin in the main method, and in the others if the gap is narrow. A gap is between the last filled and the first empty level there, a defect's included. The smooth cutoff is centred at 570 eV, or 510 eV in HSE06. The cell's edges are free and its angles held, but for the monoclinic phase's own. The polar phase's long axis is a, its polar and spacer layers alternate along b, and its polar axis is c. Space groups are those of the pure oxides. Each phase was tested for a plateau by relaxing its atoms further, towards 0.001 eV/Å, and then its cell if they moved, and any fall of over 0.5 meV per formula unit was kept. The cations are in one fixed quasi-random arrangement. Coordinations are Hoppe's effective ones, with their weighted bond lengths. PET-MAD tried each compensating vacancy or guest anion on each site in turn, separately in each stress-free phase. The search for the tetragonal phase leans against forms in which Hf and Zr lose their eighth bond, and of two searches for a sevenfold phase, one that keeps it whole is preferred to one that half collapses. Two cells' levels are lined up by the mean electrostatic potential at their O atoms. There is no vibrational, surface or interface energy.", "known_errors": ["The checks against measurements give mean differences, for r²SCAN+rVV10 unless another method is named. Our marks were set beforehand. A value's is in brackets, and changes between compositions or stresses have to be within 50% of their size, with 80% going the right way.", "The polar phase's lattice constants, against measured ones of HfO2 with Ce, Y or Zr and of ZrO2: 0.6% off on 16 values (mark 1%). This met our marks.", "The HSE06 gap, against a film of Hf0.5Zr0.5O2: 6% too high on 1 value (mark 10%). This met our marks.", "The tetragonal phase's energy over the monoclinic's at 0 K, against the heats of that change in hot HfO2 and ZrO2: 28% too high on 2 values (mark 30%); the change is 98% off. This missed our marks.", "Whether the dopants with which one lab found a high remanent polarisation (Y, La, Sr, Ba, Nd, Sm and Er) favour polar over monoclinic HfO2, at 6.25%, more than those with a low one (Al, Ga, In, Mg, Co and Ni): 42 of 42 pairs go the right way. This met our marks. The order within either group wasn't tested.", "Which way HfO2's phases move with more Y, Sr, Ba, Mg or Ce, against experiment: 5 of 6 go the right way. This met our marks. The wrong one is Mg's.", "Other dopants weren't checked, nor the effects of vacancies or strain.", "VASP's r²SCAN+rVV10 differs by 6% on 23 energies (of 36 meV per formula unit on average).", "In undoped crystals, on 33 energies (of 47 meV per formula unit on average), the differences from the RPA are 6% for r²SCAN+rVV10, 33% for r²SCAN, 13% for PBEsol, 35% for LDA and 50% for HSE06.", "A doped cell's stress-free phases are searched twice, the second time harder. So a lower form may remain.", "Another quasi-random arrangement of the dopants changed 84 energies between phases by 24% on average, and 28 meV per formula unit at most."], "energy_over_the_polar_phase_meV_per_formula_unit": {"monoclinic (P2₁/c)": {"r²SCAN+rVV10": -31.5, "r²SCAN": -47.8, "PBEsol": -48.7, "LDA": -34.7, "HSE06": -60.6, "methods_agree_on_the_sign": "yes"}, "antipolar orthorhombic (Pbca)": {"r²SCAN+rVV10": 0.8, "r²SCAN": 5.4, "PBEsol": 1.5, "LDA": -0.2, "HSE06": 8.6, "methods_agree_on_the_sign": "too close to tell"}, "tetragonal (P4₂/nmc)": {"r²SCAN+rVV10": 2.4, "r²SCAN": 6.3, "PBEsol": 3.2, "LDA": -10.7, "HSE06": 7.7, "methods_agree_on_the_sign": "no"}}, "lowest_of_these": {"r²SCAN+rVV10": "monoclinic", "r²SCAN": "monoclinic", "PBEsol": "monoclinic", "LDA": "monoclinic", "HSE06": "monoclinic"}, "r²SCAN+rVV10_over_the_polar_phase_in_two_other_quasi_random_arrangements_searched_once_meV_per_formula_unit": [{"monoclinic": -33.6, "antipolar": -25.0, "tetragonal": 9.6}, {"monoclinic": -38.9, "antipolar": -9.3, "tetragonal": -6.0}], "changes": {"from": "Hf0.25Zr0.75O2, stress-free", "the monoclinic (P2₁/c) phase's energy over the polar phase's, in meV per formula unit": {"r²SCAN+rVV10": 4.9, "r²SCAN": 5.1, "PBEsol": 5.8, "LDA": 7.0, "HSE06": 3.3, "methods_agree_on_the_sign": "yes"}, "the antipolar orthorhombic (Pbca) phase's energy over the polar phase's, in meV per formula unit": {"r²SCAN+rVV10": 16.1, "r²SCAN": 16.9, "PBEsol": 14.1, "LDA": 14.3, "HSE06": 17.6, "methods_agree_on_the_sign": "yes"}, "the tetragonal (P4₂/nmc) phase's energy over the polar phase's, in meV per formula unit": {"r²SCAN+rVV10": -37.9, "r²SCAN": -37.0, "PBEsol": -35.0, "LDA": -35.3, "HSE06": -35.1, "methods_agree_on_the_sign": "yes"}, "the polar phase's gap, in eV": {"r²SCAN+rVV10": -0.47, "r²SCAN": -0.44, "PBEsol": -0.38, "LDA": -0.38, "HSE06": -0.48, "methods_agree_on_the_sign": "yes"}, "the polar phase's last filled and first empty levels, in eV": {"HSE06": [0.05, -0.42]}}, "phases": {"polar orthorhombic (Pca2₁)": {"search": "PET-MAD relaxed 91 starts, of which 91 kept this phase, and r²SCAN+rVV10 refined 14.", "r²SCAN+rVV10": {"a_b_c_A": [5.252, 5.04, 5.07], "volume_per_cation_site_A3": 33.55, "by_element": {"Ga": {"coordination": 4.9, "bond_A": 1.958, "bader_charge_e": 2.01}, "Zr": {"coordination": 6.5, "bond_A": 2.138, "bader_charge_e": 2.69}, "Hf": {"coordination": 6.6, "bond_A": 2.127, "bader_charge_e": 2.73}, "O": {"coordination": 3.3, "bond_A": 2.124, "bader_charge_e": -1.35}}, "mean_anion_shifts_from_fluorite_A": {"tetragonal_along_a": 0.351, "polar_along_c": 0.24, "antipolar_along_c": 0.24}, "rms_shift_from_the_pure_phase_A": 0.14}, "r²SCAN": {"a_b_c_A": [5.273, 5.051, 5.084]}, "PBEsol": {"a_b_c_A": [5.241, 5.033, 5.061]}, "LDA": {"a_b_c_A": [5.191, 4.997, 5.022]}, "gap_eV": {"r²SCAN+rVV10": 4.02, "r²SCAN": 4.04, "PBEsol": 3.57, "LDA": 3.59, "HSE06": 5.14}, "lowest_sites_found": [{"what": "anion vacancy", "bonded_sites": ["Ga", "Zr", "Zr"], "nearest_dopant_A": 2.1}]}, "monoclinic (P2₁/c)": {"search": "PET-MAD relaxed 91 starts, of which 91 kept this phase, and r²SCAN+rVV10 refined 12.", "r²SCAN+rVV10": {"a_b_c_A": [5.302, 5.125, 5.179], "angles_deg": [90.0, 90.0, 99.1], "volume_per_cation_site_A3": 34.73, "by_element": {"Ga": {"coordination": 5.1, "bond_A": 1.985, "bader_charge_e": 2.0}, "Zr": {"coordination": 6.5, "bond_A": 2.132, "bader_charge_e": 2.68}, "Hf": {"coordination": 6.7, "bond_A": 2.128, "bader_charge_e": 2.72}, "O": {"coordination": 3.4, "bond_A": 2.124, "bader_charge_e": -1.34}}}, "r²SCAN": {"a_b_c_A": [5.332, 5.145, 5.179], "angles_deg": [90.0, 90.0, 99.3]}, "PBEsol": {"a_b_c_A": [5.3, 5.122, 5.169], "angles_deg": [90.0, 90.0, 99.5]}, "LDA": {"a_b_c_A": [5.242, 5.077, 5.139], "angles_deg": [90.0, 90.0, 99.4]}, "gap_eV": {"r²SCAN+rVV10": 4.15, "r²SCAN": 4.19, "PBEsol": 3.61, "LDA": 3.6, "HSE06": 5.26}, "last_filled_and_first_empty_levels'_shifts_from_the_polar_phase_eV": {"HSE06": [0.02, 0.14]}, "lowest_sites_found": [{"what": "anion vacancy", "bonded_sites": ["Ga", "Zr", "Zr"], "nearest_dopant_A": 2.1}]}, "antipolar orthorhombic (Pbca)": {"search": "PET-MAD relaxed 91 starts, of which 91 kept this phase, and r²SCAN+rVV10 refined 14.", "r²SCAN+rVV10": {"a_b_c_A": [5.229, 5.014, 5.075], "volume_per_cation_site_A3": 33.27, "by_element": {"Ga": {"coordination": 5.0, "bond_A": 1.985, "bader_charge_e": 2.0}, "Zr": {"coordination": 6.7, "bond_A": 2.144, "bader_charge_e": 2.69}, "Hf": {"coordination": 6.8, "bond_A": 2.132, "bader_charge_e": 2.73}, "O": {"coordination": 3.4, "bond_A": 2.129, "bader_charge_e": -1.35}}}, "r²SCAN": {"a_b_c_A": [5.239, 5.028, 5.09]}, "PBEsol": {"a_b_c_A": [5.221, 5.007, 5.066]}, "LDA": {"a_b_c_A": [5.181, 4.97, 5.024]}, "gap_eV": {"r²SCAN+rVV10": 4.1, "r²SCAN": 4.16, "PBEsol": 3.6, "LDA": 3.6, "HSE06": 5.24}, "last_filled_and_first_empty_levels'_shifts_from_the_polar_phase_eV": {"HSE06": [-0.03, 0.07]}, "lowest_sites_found": [{"what": "anion vacancy", "bonded_sites": ["Ga", "Zr", "Zr"], "nearest_dopant_A": 2.1}]}, "tetragonal (P4₂/nmc)": {"search": "PET-MAD relaxed 91 starts, of which 91 kept this phase, and r²SCAN+rVV10 refined 18.", "r²SCAN+rVV10": {"a_b_c_A": [5.186, 5.062, 5.063], "volume_per_cation_site_A3": 33.22, "by_element": {"Ga": {"coordination": 4.0, "bond_A": 1.892, "bader_charge_e": 1.99}, "Zr": {"coordination": 6.6, "bond_A": 2.148, "bader_charge_e": 2.69}, "Hf": {"coordination": 6.4, "bond_A": 2.127, "bader_charge_e": 2.73}, "O": {"coordination": 3.2, "bond_A": 2.125, "bader_charge_e": -1.35}}, "rms_shift_from_the_pure_phase_A": 0.14, "share_of_Hf_and_Zr_with_eight_bonds_of_those_that_vacancies_allow": 0.99}, "r²SCAN": {"a_b_c_A": [5.214, 5.074, 5.074]}, "PBEsol": {"a_b_c_A": [5.167, 5.053, 5.055]}, "LDA": {"a_b_c_A": [5.098, 5.014, 5.018]}, "gap_eV": {"r²SCAN+rVV10": 4.43, "r²SCAN": 4.41, "PBEsol": 3.99, "LDA": 4.05, "HSE06": 5.57}, "last_filled_and_first_empty_levels'_shifts_from_the_polar_phase_eV": {"HSE06": [-0.16, 0.26]}, "lowest_sites_found": [{"what": "anion vacancy", "bonded_sites": ["Ga", "Hf", "Zr", "Zr"], "nearest_dopant_A": 2.4}]}, "non-polar orthorhombic (Pbcn)": {"search": "PET-MAD relaxed 163 starts, of which 79 kept this phase, and r²SCAN+rVV10 refined 14.", "not_found": "In r²SCAN+rVV10 it relaxed to a structure nearer to the tetragonal phase. It ended 0.27 Å rms from the pure tetragonal phase, with 1 atom over 0.7 Å from its sites, and 11% of the way to the polar phase. That end lies at +9.9 meV per formula unit from the polar phase."}}, "r²SCAN+rVV10_structure_of_the_polar_phase": {"cell_A": [[10.505, 0.0, 0.0], [0.0, 10.08, 0.0], [0.0, 0.0, 10.141]], "fractional_positions": {"Ga": "0.9997 0.0044 0.0066; 0.2253 0.4946 0.2658", "Zr": "0.0140 0.0066 0.5019; 0.9872 0.2389 0.2466; 0.0205 0.5072 0.0044; 0.0119 0.5056 0.5029; 0.9956 0.7448 0.2488; 0.9835 0.7458 0.7500; 0.2353 0.0091 0.2463; 0.2428 0.0121 0.7436; 0.2634 0.2511 0.0123; 0.2649 0.2429 0.4985; 0.2334 0.5092 0.7469; 0.2718 0.7275 0.0151; 0.5091 0.0112 0.9966; 0.5141 0.0080 0.4963; 0.5136 0.5079 0.4956; 0.4910 0.7427 0.2498; 0.4785 0.7428 0.7439; 0.7353 0.0101 0.2447; 0.7663 0.2416 0.4993; 0.7411 0.5071 0.2494; 0.7355 0.5108 0.7469; 0.7699 0.7478 0.9990; 0.7646 0.7425 0.4967", "Hf": "0.9840 0.2349 0.7577; 0.2621 0.7349 0.4899; 0.4856 0.2481 0.2500; 0.4821 0.2473 0.7513; 0.5231 0.5097 0.9967; 0.7307 0.0098 0.7485; 0.7640 0.2431 0.9983", "O": "0.1379 0.1466 0.1328; 0.1145 0.1398 0.3799; 0.1371 0.1472 0.6320; 0.1038 0.0992 0.8834; 0.0705 0.4035 0.1778; 0.1818 0.4079 0.4309; 0.0657 0.4067 0.6825; 0.1818 0.4066 0.9214; 0.1527 0.6253 0.1388; 0.1103 0.6407 0.3814; 0.1338 0.6444 0.6277; 0.1192 0.6575 0.8849; 0.0867 0.8931 0.1339; 0.1742 0.8982 0.4097; 0.0743 0.9075 0.6769; 0.3872 0.1141 0.1265; 0.3646 0.1050 0.3749; 0.3851 0.1081 0.6266; 0.3546 0.1203 0.8762; 0.3204 0.3538 0.1836; 0.4354 0.3371 0.4302; 0.3193 0.3452 0.6754; 0.4347 0.3461 0.9292; 0.4063 0.6230 0.1117; 0.3587 0.6005 0.3613; 0.3820 0.6085 0.6178; 0.3676 0.6065 0.8716; 0.3275 0.8483 0.1731; 0.4293 0.8378 0.4257; 0.3145 0.8441 0.6629; 0.3917 0.8650 0.9084; 0.6348 0.1463 0.1226; 0.6147 0.1444 0.3725; 0.6338 0.1446 0.6246; 0.6060 0.1441 0.8743; 0.5713 0.4106 0.1763; 0.6834 0.4090 0.4283; 0.5677 0.4112 0.6783; 0.6874 0.4112 0.9254; 0.6488 0.6418 0.1244; 0.6158 0.6413 0.3739; 0.6319 0.6461 0.6228; 0.6135 0.6496 0.8737; 0.5714 0.9072 0.1673; 0.6777 0.9067 0.4207; 0.5648 0.9096 0.6753; 0.6724 0.9075 0.9225; 0.8880 0.1022 0.1163; 0.8644 0.1053 0.3726; 0.8863 0.1067 0.6247; 0.8490 0.1182 0.8672; 0.8197 0.3388 0.1754; 0.9320 0.3408 0.4248; 0.8214 0.3423 0.6782; 0.9385 0.3380 0.9324; 0.8970 0.6119 0.1264; 0.8658 0.6084 0.3751; 0.8824 0.6095 0.6254; 0.8675 0.6104 0.8763; 0.8258 0.8451 0.1764; 0.9311 0.8447 0.4225; 0.8184 0.8466 0.6721; 0.9313 0.8561 0.9199"}}, "run_times": ["one phase's search with PET-MAD, and its r²SCAN+rVV10 relaxations in our DFT code, 20 runs (95 atoms): 336 to 2,765 s each on 8 vCPUs (AMD EPYC, AMD EPYC 9755, Intel Xeon).", "tighter r²SCAN+rVV10 relaxations of the phases in our DFT code, 12 runs (95 atoms): 45 to 210 s each on 8 vCPUs (AMD EPYC 9755).", "r²SCAN+rVV10 single points in our DFT code, with a search for lower electronic states and Bader charges (95 atoms): 1,790 s on 8 vCPUs (AMD EPYC 9755).", "the phases, bands and saddle relaxed again in r²SCAN, in our DFT code, with steps from PET-MAD (95 atoms): 1,825 s on 8 vCPUs (AMD EPYC 9755).", "tighter r²SCAN relaxations of the phases in our DFT code (95 atoms): 240 s on 8 vCPUs (AMD EPYC 9755).", "r²SCAN single points in our DFT code, with a search for lower electronic states (95 atoms): 761 s on 8 vCPUs (AMD EPYC 9755).", "the phases, bands and saddle relaxed again in PBEsol, in our DFT code, with steps from PET-MAD (95 atoms): 1,013 s on 8 vCPUs (AMD EPYC 9755).", "tighter PBEsol relaxations of the phases in our DFT code (95 atoms): 170 s on 8 vCPUs (AMD EPYC 9755).", "PBEsol single points in our DFT code, with a search for lower electronic states (95 atoms): 165 s on 8 vCPUs (AMD EPYC 9755).", "the phases, bands and saddle relaxed again in LDA, in our DFT code, with steps from PET-MAD (95 atoms): 1,217 s on 8 vCPUs (AMD EPYC 9755).", "tighter LDA relaxations of the phases in our DFT code (95 atoms): 126 s on 8 vCPUs (AMD EPYC 9755).", "LDA single points in our DFT code, with a search for lower electronic states (95 atoms): 139 s on 8 vCPUs (AMD EPYC 9755).", "HSE06 single points in our DFT code, with a search for lower electronic states, 2 runs (95 atoms): 14 to 60 s each on one H100.", "r²SCAN+rVV10 single points in our DFT code, with a search for lower electronic states, 2 runs (95 atoms): 230 to 264 s each on 8 vCPUs (AMD EPYC 9755)."]}